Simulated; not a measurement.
{"formula": "Sr2OIF", "space_group": "Cmme", "property": "band gap", "method": {"name": "HSE06, without phonons or spin–orbit coupling, but for the values that name the coupling", "program": "dft", "known_error": "In our tests on crystals other than halides to which it gave 4 to 6 eV, HSE06 missed 14 measured band gaps by 0.4 eV on average, nearly always too narrow, and 28 edges of absorption by as much, either way."}, "notes": ["The change that spin–orbit coupling makes to the gap is from HSE06 made self-consistent with it."], "values": {"band_gap_eV": 4.26, "gap_type": "direct", "valence_top_at": "Γ", "conduction_bottom_at": "Γ", "least_direct_gap_eV": 4.26, "band_gap_with_spin_orbit_eV": 4.22, "least_direct_gap_with_spin_orbit_eV": 4.22}, "structure": {"cell": {"a": 6.032, "b": 13.343, "c": 6.017}, "sites": [["Sr", "8m", 0, 0.0839, 0.2283], ["O", "4a", 0.25, 0, 0], ["I", "4g", 0, 0.25, 0.744], ["F", "4b", 0.25, 0, 0.5]], "relaxed_in": "r²SCAN+rVV10", "starting_structure": "a calculated one, made by putting other elements into a structure from the Materials Project or the Crystallography Open Database and relaxing it with the learned potential PET-OMat"}, "ground_state": {"method": "r²SCAN+rVV10", "program": "dft", "energy_above_hull_meV_per_atom": 13, "band_gap_eV": 3.49, "band_gap_with_spin_orbit_eV": 3.49, "magnetic_order": "none"}, "run_times": {"this_property": ["HSE06 single point with band energies, 2 runs (10 atoms, 3×3×3 k-mesh): 7 s (bands at 1 k-point) and 16 s (bands at 4 k-points) on 16 vCPUs.", "HSE06+SOC single point with band energies (10 atoms, 3×3×3 k-mesh, bands at 1 k-point): 50 s on 16 vCPUs (Intel Xeon).", "Together these used 19 vCPU-minutes."]}}